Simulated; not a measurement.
{"formula": "Ta4Fe3Ru", "space_group": "P4/mmm", "property": "magnetic moments under pressure", "method": {"name": "r²SCAN, from cells of slightly less and more volume with the shape and atoms relaxed, at 0 K", "program": "dft", "known_error": "In our tests of r²SCAN on three strongly magnetic metals, the net moment's fall with pressure was within 12% of the measured one in two of them, but three times too small in YFe₂, and in 29 crystals whose d ln m/d ln V was 1 or more, another meta-GGA found no magnetic order in half, and typically differed by a factor of two in the rest."}, "notes": ["The values leave out spin–orbit coupling.", "The remaining notes are on the crystal's structure and ground state.", "r²SCAN puts the magnetic metals Cr, Fe and Co too low in energy beside many of their compounds, so one that has been made can seem unstable, most of all where that element is among its competing phases.", "r²SCAN can give a metal moments that are too large, or that the real one lacks, and can choose the wrong order."], "structure": {"cell": {"a": 4.372, "c": 6.187}, "sites": [["Ta", "4i", 0, 0.5, 0.2452], ["Fe", "1a", 0, 0, 0], ["Fe", "1b", 0, 0, 0.5], ["Fe", "1c", 0.5, 0.5, 0], ["Ru", "1d", 0.5, 0.5, 0.5]], "relaxed_in": "r²SCAN", "starting_structure": "a calculated one from the Alexandria database"}, "values": {"log_moment_slope_with_log_volume": 2.27, "hydrostatic_bulk_modulus_GPa": 225}, "ground_state": {"method": "r²SCAN", "program": "dft", "energy_above_hull_meV_per_atom": 43, "magnetic_order": "ferromagnetic"}, "notes_on_the_results": {"notes": ["With 2% less and more volume (steps of 0.02 in ln V), and the shape and atoms relaxed, in the same magnetic order, the pressure changes by +4.70 and −4.29 GPa, which is a bulk modulus of 225 GPa. Each 1% of volume changes a by 0.34% and c by 0.32%.", "The integral of the spin density's size, which is 0.91 μB per atom, changes by −4.40% when squeezed and by +4.70% when stretched, so d ln m/d ln V is 2.27. The net moment changes by −0.039 and +0.043 μB per formula unit."]}, "run_times": {"this_property": ["r²SCAN relaxation in a fixed cell, 5 runs (8 atoms, 720 k-points, spin-polarised): from 10 s (3 steps) to 35 s (2 steps) on 16 vCPUs, summing to 1.7 min."]}}